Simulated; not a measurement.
{"formula": "Cr2Te3", "space_group": "R-3", "property": "band gap", "method": {"name": "HSE06, without phonons or spin–orbit coupling", "program": "dft", "known_error": "In our tests HSE06 left no gap in two magnets that are measured to have one of about 1 eV or more."}, "notes": ["The calculation keeps the crystal's symmetry, so it could miss a gap that needs orbitals or charges to order, or atoms to pair.", "The remaining notes are on the crystal's structure and ground state.", "r²SCAN+rVV10 can give a metal moments that are too large, or that the real one lacks, and can choose the wrong order.", "r²SCAN's large moments on Cr made several metals' volumes over 5% too large in our tests."], "values": {"band_gap_eV": 0.0}, "structure": {"cell": {"a": 6.859, "c": 18.517}, "sites": [["Cr", "3a", 0, 0, 0], ["Cr", "3b", 0, 0, 0.5], ["Cr", "6c", 0, 0, 0.1721], ["Te", "18f", 0.0013, 0.3395, 0.7518]], "relaxed_in": "r²SCAN+rVV10", "starting_structure": "a guess, made by putting other elements into another crystal's structure, and relaxing or resizing it with learned potentials"}, "ground_state": {"method": "r²SCAN+rVV10", "program": "dft", "energy_above_hull_meV_per_atom": 0, "band_gap_eV": 0.0, "band_gap_with_spin_orbit_eV": 0.0, "magnetic_order": "ferromagnetic"}, "notes_on_the_results": {"notes": ["Neither spin has a gap at the Fermi level in HSE06."]}, "run_times": {"this_property": ["HSE06 single point with band energies, 2 runs (10 atoms, 4×4×4 k-mesh, bands at 5 k-points, spin-polarised): 54 s to 2.9 min each on 16 vCPUs.", "PBEsol+U single point, 6 runs (10 atoms, 16 k-points, spin-polarised): 6 to 25 s each on 4 vCPUs (Intel Xeon), summing to 1.8 min.", "PBEsol+U search for the lowest filling of the orbitals (10 atoms, 16 k-points, spin-polarised, light settings): 3.8 min on 4 vCPUs (Intel Xeon).", "Together these used 82 vCPU-minutes."]}}